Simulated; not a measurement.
{"formula": "Hf3Zr3FeSn2", "space_group": "P-62m", "property": "plasma frequency and Fermi velocity", "method": {"name": "r²SCAN", "program": "The DFT code and BoltzTraP2 26.3.1", "known_error": "In our tests on 28 metals, its plasma frequencies missed the measured ones by 13% in the median and were mostly too high, most of all in the magnets Fe and FeSn, at 1.7 and 2.6 times the measured."}, "notes": ["BoltzTraP2 interpolated the bands from 270 irreducible k-points. The sums over the Fermi surface are at 300 K, without spin–orbit coupling. The plasma frequency is Drude's, unscreened. All electrons are taken to have one mean free path λ, which isn't calculated. Correlations that make electrons heavier are left out.", "These are the figures of the magnetic order that is given, and can change much with that order.", "The remaining notes are on the crystal's structure and ground state.", "r²SCAN puts the magnetic metals Cr, Fe and Co too low in energy beside many of their compounds, so one that has been made can seem unstable, most of all where that element is among its competing phases.", "r²SCAN can give a metal moments that are too large, or that the real one lacks, and can choose the wrong order."], "caution": "The crystal's structure or ground state is in some doubt; see the notes after the results.", "structure": {"cell": {"a": 7.891, "c": 3.537}, "sites": [["Hf", "3f", 0.2393, 0, 0], ["Zr", "3g", 0.6069, 0, 0.5], ["Fe", "1b", 0, 0, 0.5], ["Sn", "2c", "1/3", "2/3", 0]], "relaxed_in": "r²SCAN", "starting_structure": "a calculated one from the Open Quantum Materials Database"}, "values": {"plasma_frequency_eV": 3.08, "rms_fermi_velocity_1e5_m_per_s": 3.23, "resistivity_times_mean_free_path_1e-16_ohm_m2": 17.7, "lowest_plasma_frequency_eV": 1.57, "highest_plasma_frequency_eV": 4.85, "resistivity_times_mean_free_path_along_best_axis_1e-16_ohm_m2": 7.44, "resistivity_times_mean_free_path_along_worst_axis_1e-16_ohm_m2": 56.5}, "ground_state": {"method": "r²SCAN", "program": "dft", "energy_above_hull_meV_per_atom": 25, "magnetic_order": "antiferromagnetic"}, "notes_on_the_results": {"notes": ["The plasma frequency is 1.57 eV in the ab plane and 4.85 along c, with a root mean square of 3.08. On their own k-mesh, these sums have 0.74 states per eV and atom at the Fermi level.", "The resistivity times λ is 56.5 × 10⁻¹⁶ Ω m² in the ab plane and 7.44 along c, with a harmonic mean of 17.7.", "The remaining notes are on the crystal's structure and ground state.", "In its magnetic order, a distortion strains the crystal by up to 0.5% and shifts atoms by up to 0.09 Å, which is averaged out in the structure that is given."]}, "run_times": {"this_property": ["r²SCAN single point with band energies, 5 runs (18 atoms, 336 k-points, spin-polarised): from 98 s (bands at 48 k-points) to 5.5 min (bands at 320 k-points) on 16 vCPUs (AMD EPYC), summing to 17 min.", "BoltzTraP2, band interpolation and Boltzmann transport, 3 runs (18 atoms, 34 bands): from 4 s (48 irreducible k-points) to 8 s (270 irreducible k-points) on 4 vCPUs (Intel Xeon), summing to 17 s.", "Together these used 4.7 vCPU-hours."]}}